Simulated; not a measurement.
{"formula": "Zr6BiSb", "space_group": "Pm-3", "property": "orbital make-up of the electronic states", "method": {"name": "r²SCAN, with Löwdin's projections of the states", "program": "our DFT code", "known_error": "In our tests on 61 crystals, our DFT code and VASP agreed within 0.05 eV on a centre and 1 point on a share nine times in ten, but another choice of orbitals often changes a share by 10 to 60% of itself, and typically moves a centre by 0.1 eV, or by 0.3 for an early metal's d and 0.7 for a metal's p."}, "notes": ["Our DFT code projects the states on free atoms' orbitals, made orthogonal by Löwdin's method, and our own script averages over energy, so counts and shares are approximate.", "A shell's centre is the mean energy of the middle 80% of its filled states, over all its element's atoms, and its marks are the means around their 10% and 90% points. Its count includes its share of the bonds, so a formally empty shell has one too.", "Energies are from the Fermi level, and states are counted down to −17 eV. A shell may have gaps between its marks, so its centre is a mean and needn't be a level. Weight in a distant band can pull a mark far out, and the centre too.", "Densities of states are of both spins, and are converged to about 5%, except beside narrow peaks and in dips. Those at the Fermi level are averaged over about 0.1 eV, so beside a steep edge they take in its tail.", "The rest of the states lies in shells that aren't named, such as most elements' outer s, or in no orbital, as between the atoms. Most metals' empty p shells aren't projected on, so their neighbours' counts and shares take in part of that weight.", "These states are calculated without spin–orbit coupling, which would split Bi 6p and Sb 5p."], "values": {"filled_shells": {"Zr 4d": {"electrons_per_atom": 3.2, "centre_eV": -1.49, "lower_mark_eV": -4.1, "upper_mark_eV": -0.2}, "Bi 6s": {"electrons_per_atom": 1.5, "centre_eV": -11.88, "lower_mark_eV": -12.0, "upper_mark_eV": -10.5}, "Bi 6p": {"electrons_per_atom": 3.5, "centre_eV": -3.77, "lower_mark_eV": -4.9, "upper_mark_eV": -1.9}, "Sb 5s": {"electrons_per_atom": 1.5, "centre_eV": -10.32, "lower_mark_eV": -10.4, "upper_mark_eV": -9.0}, "Sb 5p": {"electrons_per_atom": 3.6, "centre_eV": -3.85, "lower_mark_eV": -4.9, "upper_mark_eV": -2.1}}, "states_at_the_fermi_level_per_eV_per_atom": 1.35, "mean_states_per_eV_per_atom_in_ranges_from_the_fermi_level": {"−1.5 to 0 eV": 1.1, "−0.3 to 0 eV": 1.32, "0 to 0.3 eV": 1.34, "0 to 1.5 eV": 0.75}, "shares_at_the_fermi_level_percent": {"Zr 4d": 86, "Bi 6p": 2, "Sb 5p": 2, "the rest": 10}, "states_at_the_fermi_level_per_eV_per_atom_of_its_element": {"Zr 4d": 1.55, "Bi 6s": 0.026, "Bi 6p": 0.21, "Sb 5s": 0.032, "Sb 5p": 0.2}}, "structure": {"cell": {"a": 5.649}, "sites": [["Zr", "6f", 0.2523, 0, 0.5], ["Bi", "1a", 0, 0, 0], ["Sb", "1b", 0.5, 0.5, 0.5]], "relaxed_in": "r²SCAN", "starting_structure": "a calculated one from the Alexandria database"}, "ground_state": {"method": "r²SCAN", "program": "our DFT code", "energy_above_hull_meV_per_atom": 81, "magnetic_order": "none"}, "notes_on_the_results": {"notes": ["Within 1.5 eV of the Fermi level the density of states, per eV and atom and averaged over about 0.1 eV, is highest (1.40) at +0.10 eV. It stays above half of that from −1.88 to +0.53 eV, which reaches beyond those 1.5 eV. Within 1.5 eV of the Fermi level it is lowest (0.32) at +0.85 eV."]}, "run_times": {"this_property": ["Our DFT code, r²SCAN single point with density of states (8 atoms, 7×7×7 k-mesh, 12×12×12 k-mesh for the density of states): 36 s on 4 vCPUs (AMD EPYC)."]}}